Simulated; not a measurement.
{"formula": "Cd2SiO4", "space_group": "Fddd", "property": "the elastic constants, and the bulk, shear and Young's moduli", "method": {"name": "small strains, starting from the crystal as relaxed in vdW-DF2", "program": "VASP 6.6.1", "run_in": "vdW-DF2", "as_run": ["VASP strained the relaxed crystal, in vdW-DF2."], "by_quantity": ["bulk modulus: vdW-DF2, Hill's mean"], "in_general": "The cell is strained slightly along each independent direction, its atoms are relaxed, and the elastic constants are read from the stresses, in the ground state's own method and magnetic order. The moduli are Hill's means for a dense polycrystal at 0 K. They say how a perfect crystal gives at first, and nothing of when it yields or breaks. Our DFT code, VASP or ABINIT gives the forces and stresses, and our own scripts fit the constants to them. Outside our DFT code they also relax the atoms, and they correct VASP's stress for its cutoff."}, "notes": ["VASP strained the relaxed crystal, in vdW-DF2."], "structure": {"origin_choice": 2, "cell": {"a": 6.185, "b": 10.149, "c": 12.136}, "sites": [["Cd", "16f", 0.125, 0.4417, 0.125], ["Si", "8a", 0.125, 0.125, 0.125], ["O", "32h", 0.0291, 0.2728, 0.4483]], "relaxed_in": "vdW-DF2", "starting_structure": "a calculated one from the Materials Project"}, "values": {"bulk_modulus_in_GPa": 104, "shear_modulus_in_GPa": 38, "Young's_modulus_in_GPa": 101}, "notes_on_the_results": {"notes": ["Elastic constants in GPa (atoms relaxed under strains of about 1%, x along a and y in the plane of a and b): C₁₁ = 157, C₁₂ = 54.6, C₁₃ = 112, C₂₂ = 133, C₂₃ = 65.7, C₃₃ = 231, C₄₄ = 20.8, C₅₅ = 48.1, C₆₆ = 36.3.", "A polycrystal, by Hill's mean: bulk modulus 104 GPa, shear modulus 37.7 GPa, Young's modulus 101 GPa, Poisson's ratio 0.34."]}, "run_times": {"this_calculation": ["The learned potential PET-OMat, finite-difference Hessian to precondition DFT's relaxation, 7 runs (14 atoms): 7 to 11 s each on 4 vCPUs, summing to 63 s.", "VASP, vdW-DF2 relaxation in a fixed cell for the elastic constants, 7 runs (14 atoms, 5×5×5 k-mesh): from 3.1 min (2 steps) to 6.9 min (4 steps) on 16 vCPUs, summing to 34 min.", "Together these used 9.3 vCPU-hours."]}}